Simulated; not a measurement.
{"formula": "K2Mn(SO4)2·2H2O", "space_group": "P-1", "property": "altermagnetism and spin splitting", "method": {"name": "r²SCAN+U (U = 1.7 eV on Mn)", "program": "dft", "known_error": "Its classing of a given order agreed with a second analysis for all 137 antiferromagnets in our tests, so it is as sure as the calculated order and structure."}, "notes": ["These values belong to the calculated collinear order, which may well not be the real one, and another order would have others.", "The remaining notes are on the crystal's structure and ground state.", "In our tests on oxides of divalent Mn or Ni, the gap in r²SCAN with a U was mostly too narrow, by up to 1.8 eV.", "r²SCAN+U can choose the wrong magnetic order, or give one to a crystal that really has none."], "values": {"is_altermagnet": false, "largest_spin_moment_within_a_sphere_μB": 4.29}, "structure": {"cell": {"a": 6.543, "b": 7.312, "c": 10.693, "alpha": 72.76, "beta": 74.07, "gamma": 69.93}, "sites": [["K", "2i", 0.2102, 0.249, 0.0994], ["K", "2i", 0.2635, 0.733, 0.43], ["Mn", "2i", 0.2465, 0.0321, 0.7496], ["H", "2i", 0.1616, 0.4315, 0.7173], ["H", "2i", 0.2638, 0.6563, 0.8612], ["H", "2i", 0.3694, 0.6769, 0.7082], ["H", "2i", 0.3659, 0.3355, 0.7923], ["S", "2i", 0.2559, 0.7748, 0.075], ["S", "2i", 0.2679, 0.2274, 0.4138], ["O", "2i", 0.0746, 0.3693, 0.36], ["O", "2i", 0.1113, 0.8752, 0.1846], ["O", "2i", 0.142, 0.6585, 0.0417], ["O", "2i", 0.1903, 0.1068, 0.5468], ["O", "2i", 0.235, 0.7271, 0.7721], ["O", "2i", 0.2931, 0.3187, 0.729], ["O", "2i", 0.3087, 0.9327, 0.9558], ["O", "2i", 0.3929, 0.087, 0.323], ["O", "2i", 0.4165, 0.3324, 0.4255], ["O", "2i", 0.4646, 0.6446, 0.1184]], "relaxed_in": "r²SCAN+U (U = 1.7 eV on Mn)", "starting_structure": "a measured one from the Crystallography Open Database"}, "ground_state": {"method": "r²SCAN+U", "program": "dft", "energy_above_hull_meV_per_atom": 0, "magnetic_order": "antiferromagnetic"}, "notes_on_the_results": {"notes": ["In the calculated order, spins are opposed in all of the Mn–Mn pairs at 5.42 Å and in all at 5.52 Å. The real crystal's pattern can be another.", "It isn't an altermagnet, since an inversion takes one spin's atoms to the other's, which makes the two spins' bands the same at every k-point. None of the orders that were searched is one."]}}